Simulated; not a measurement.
{"formula": "SrMo3(BO3)4", "space_group": "P1", "property": "band gap and magnetic moments under pressure", "method": {"name": "r²SCAN+U (U = 2.7 eV on Mo), from cells of slightly less and more volume with the shape and atoms relaxed, at 0 K", "program": "dft", "known_error": "In our tests of r²SCAN on nine mostly stiff crystals without moments, the gap's dE/d ln V was on average 1.0 eV from the measured one and its dE/dP 7 meV per GPa, though a soft crystal's error per GPa can be many times that, and those tests say nothing of a magnet's slopes."}, "notes": ["The remaining notes are on the crystal's structure and ground state.", "The gap in r²SCAN+U may be too narrow, but a U on Mo or W can also open a gap in a crystal that is really a metal.", "r²SCAN+U can choose the wrong magnetic order, or give one to a crystal that really has none.", "With a U, an order of the d orbitals can distort a crystal far more than it really does."], "caution": "Some of these results are doubtful; see the notes after them.", "structure": {"cell": {"a": 6.252, "b": 6.254, "c": 6.315, "alpha": 103.46, "beta": 102.97, "gamma": 103.09}, "sites": [["Sr", "1a", 0, 0, 0], ["Mo", "1a", 0.0044, 0.5495, 0.4474], ["Mo", "1a", 0.4509, 0.9985, 0.5551], ["Mo", "1a", 0.5583, 0.4411, 0.9992], ["B", "1a", 0.0598, 0.5001, 0.9404], ["B", "1a", 0.4995, 0.9401, 0.062], ["B", "1a", 0.5048, 0.4975, 0.4998], ["B", "1a", 0.9463, 0.0553, 0.5019], ["O", "1a", 0.0345, 0.6207, 0.7919], ["O", "1a", 0.0883, 0.9134, 0.5036], ["O", "1a", 0.2276, 0.3925, 0.9805], ["O", "1a", 0.3655, 0.6368, 0.5005], ["O", "1a", 0.3772, 0.965, 0.2103], ["O", "1a", 0.5114, 0.0912, 0.9268], ["O", "1a", 0.512, 0.364, 0.646], ["O", "1a", 0.6079, 0.7726, 0.0223], ["O", "1a", 0.6389, 0.4894, 0.3533], ["O", "1a", 0.8002, 0.039, 0.6316], ["O", "1a", 0.9076, 0.4884, 0.0762], ["O", "1a", 0.9646, 0.1997, 0.3716]], "relaxed_in": "r²SCAN+U (U = 2.7 eV on Mo)", "starting_structure": "a calculated one from the Alexandria database"}, "values": {"gap_slope_with_pressure_meV_per_GPa": -3.2, "gap_slope_with_log_volume_eV": 0.48, "least_direct_gap_slope_with_log_volume_eV": 0.45, "log_moment_slope_with_log_volume": 0.21, "hydrostatic_bulk_modulus_GPa": 149}, "ground_state": {"method": "r²SCAN+U", "program": "dft", "energy_above_hull_meV_per_atom": 53, "band_gap_eV": 1.03, "magnetic_order": "antiferromagnetic"}, "notes_on_the_results": {"notes": ["With 2% less and more volume (steps of 0.02 in ln V), and the shape and atoms relaxed, in the same magnetic order, the pressure changes by +3.06 and −2.88 GPa, which is a bulk modulus of 149 GPa. Each 1% of volume changes a by 0.25%, b by 0.24% and c by 0.24%, and the angles too.", "The r²SCAN+U gap changes by −9 meV when squeezed and by +10 meV when stretched, so dE/d ln V is 0.48 eV and dE/dP is −3.2 meV per GPa.", "The least direct gap changes by −10 meV when squeezed and by +8 meV when stretched, so its dE/d ln V is 0.45 eV and its dE/dP is −3.0 meV per GPa.", "The integral of the spin density's size, which is 0.41 μB per atom, changes by −0.43% when squeezed and by +0.40% when stretched, so d ln m/d ln V is 0.21.", "A slope of under 1 eV in the volume is within the method's error, so even its sign is unsure.", "The remaining notes are on the crystal's structure and ground state.", "The crystal's structure is within 0.1 Å of space group C2.", "The crystal's relaxation began in space group R32 with 20 atoms in the primitive cell, and didn't keep that symmetry.", "Against the structure on which the magnetic orders were first compared, the lowest one's relaxation shifts atoms by up to 0.11 Å.", "A U works against bonds between atoms of Mo or W, and favours moments in their place. In this crystal, atoms of Mo or W have moments, and their polyhedra share edges or faces. Not all such neighbours really bond. But if these do, their moments, their couplings and the gap may be false, and a form with shorter bonds may be more stable. An oxide may also seem much more stable than it is: of 36 with such moments, the U lowered the energy above the hull in 28, and by over 100 meV per atom in 11."]}, "run_times": {"this_property": ["r²SCAN+U relaxation in a fixed cell, 9 runs (40 atoms, 100 k-points, spin-polarised): from 3.1 min (5 steps) to 7.1 min (9 steps) on 16 vCPUs (AMD EPYC), summing to 44 min.", "r²SCAN+U single point with band energies, 3 runs (40 atoms, 100 k-points, spin-polarised): from 1.9 min to 2.5 min (both of those: bands at 47 k-points) on 16 vCPUs (AMD EPYC), summing to 6.8 min.", "Together these used 14 vCPU-hours."]}}